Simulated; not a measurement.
{"formula": "Mn2NbGa", "space_group": "Fm-3m", "property": "orbital make-up of the electronic states", "method": {"name": "r²SCAN, with Löwdin's projections of the states", "program": "our DFT code", "known_error": "In our tests on 61 crystals, our DFT code and VASP agreed within 0.05 eV on a centre and 1 point on a share nine times in ten, but another choice of orbitals often changes a share by 10 to 60% of itself, and typically moves a centre by 0.1 eV, or by 0.3 for an early metal's d and 0.7 for a metal's p."}, "notes": ["Our DFT code projects the states on free atoms' orbitals, made orthogonal by Löwdin's method, and our own script averages over energy, so counts and shares are approximate.", "A shell's centre is the mean energy of the middle 80% of its filled states, over all its element's atoms, and its marks are the means around their 10% and 90% points. Its count includes its share of the bonds, so a formally empty shell has one too.", "Energies are from the Fermi level, and states are counted down to −12 eV, or −17 for Nb 4d, Ga 4s and Ga 4p. A shell may have gaps between its marks, so its centre is a mean and needn't be a level. Weight in a distant band can pull a mark far out, and the centre too.", "Densities of states are of both spins, and are converged to about 5%, except beside narrow peaks and in dips. Those at the Fermi level are averaged over about 0.1 eV, so beside a steep edge they take in its tail.", "The rest of the states lies in shells that aren't named, such as most elements' outer s, or in no orbital, as between the atoms. Most metals' empty p shells aren't projected on, so their neighbours' counts and shares take in part of that weight.", "The remaining notes are on the crystal's structure and ground state.", "r²SCAN can give a metal moments that are too large, or that the real one lacks, and can choose the wrong order.", "r²SCAN's large moments on Mn made several metals' volumes over 5% too large in our tests."], "values": {"filled_shells": {"Mn 3d": {"electrons_per_atom": 5.6, "centre_eV": -2.7, "lower_mark_eV": -4.2, "upper_mark_eV": -0.9}, "Nb 4d": {"electrons_per_atom": 4.5, "centre_eV": -2.34, "lower_mark_eV": -5.0, "upper_mark_eV": -0.7}, "Ga 4s": {"electrons_per_atom": 1.2, "centre_eV": -7.49, "lower_mark_eV": -8.7, "upper_mark_eV": -3.6}, "Ga 4p": {"electrons_per_atom": 2.8, "centre_eV": -3.18, "lower_mark_eV": -5.3, "upper_mark_eV": -0.8}}, "states_at_the_fermi_level_per_eV_per_atom": 0.59, "mean_states_per_eV_per_atom_in_ranges_from_the_fermi_level": {"−1.5 to 0 eV": 0.72, "−0.3 to 0 eV": 0.61, "0 to 0.3 eV": 0.55, "0 to 1.5 eV": 0.64}, "shares_at_the_fermi_level_percent": {"Mn 3d": 51, "Nb 4d": 28, "Ga 4p": 11, "Ga 4s": 1, "the rest": 10}, "states_at_the_fermi_level_per_eV_per_atom_of_its_element": {"Mn 3d": 0.59, "Nb 4d": 0.65, "Ga 4s": 0.019, "Ga 4p": 0.25}}, "structure": {"cell": {"a": 6.211}, "sites": [["Mn", "8c", 0.25, 0.25, 0.25], ["Nb", "4a", 0, 0, 0], ["Ga", "4b", 0.5, 0.5, 0.5]], "relaxed_in": "r²SCAN", "starting_structure": "a calculated one from the Materials Project"}, "ground_state": {"method": "r²SCAN", "program": "our DFT code", "energy_above_hull_meV_per_atom": 51, "magnetic_order": "ferrimagnetic"}, "notes_on_the_results": {"notes": ["Within 1.5 eV of the Fermi level the density of states, per eV and atom and averaged over about 0.1 eV, is highest (1.06) at +0.95 eV. Within 1.5 eV of the Fermi level it is lowest (0.27) at +0.70 eV."]}, "run_times": {"this_property": ["Our DFT code, r²SCAN single point with density of states (4 atoms, 10×10×10 k-mesh, 18×18×18 k-mesh for the density of states, spin-polarised): 29 s on 4 vCPUs (AMD EPYC)."]}}